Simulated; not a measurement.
{"series": "Core levels after a step on bare Rh(111): WCl₅ loses one Cl after another, the first as it arrives from the gas", "what_changes": "the number of ligands already lost", "about": "These values are gathered from the members' own records, and the series may have further members that aren't given here. A pair of members is compared in the methods that have both. The methods disagree on it if two put it in opposite orders, each by more than any stated margin, and it's otherwise too close to tell if one is within that margin. Signs are counted likewise. A percentage is null where the mean size is within the margin. Agreement between methods doesn't show that they're right.", "quantities": [{"quantity": "W 4f7/2 binding energy from the Fermi level, in eV", "methods_and_checks": ["Plane-wave PAW DFT in VASP 6.6.1, as the difference of total energies with and without a core hole, corrected on a surface for the hole's periodic images. Each functional takes the same structure, which r²SCAN+rVV10 in our DFT code relaxed, mostly from a learned potential's proposal. Each element's binding energies are tied to one measured line, so the functionals' agreement on their size shows little, and it's their changes between members that test them. The runs have a frozen core, and on our test molecules r²SCAN's 2p shifts of Al, Si, P and S were on average 6 to 7% larger than all-electron PySCF's, by up to 0.6 eV, and some metals' were off by as large a share or more. A small shift whose initial- and final-state parts nearly cancel can be off by a larger one. A member with unlike atoms of an element gives the sort that its note names. Unless the quantity names an element, that atom can be of another element from one member to the next, as the one that binds comes first. Outside metals each face has its own zero, its vacuum level, so a change of binding energy between faces includes that of their potentials, and spectra wouldn't show it as it stands. Members can differ in their site and coverage, and their own records have the known errors."], "members": [{"member": "0", "note": "4f7/2 of W in Cl4W, bonded to 4 Cl, and to 3 Rh of the surface; its sort is unchecked against measurements", "r²SCAN": 32.5, "RPBE": 32.44, "PBEsol": 32.44}, {"member": "1", "note": "4f7/2 of W in Cl3W, bonded to 3 Cl, and to 4 Rh of the surface; its own record has a doubt; its sort is unchecked against measurements", "r²SCAN": 32.41, "RPBE": 32.32, "PBEsol": 32.3}], "agreement": {"margin": 0.1, "all methods": {"on_each_member's_sign": {"agree": 2, "disagree": 0}, "on_each_pair's_order": {"agree": 0, "disagree": 0, "too_close_to_tell": 1}}, "RPBE against r²SCAN": {"on_each_member's_sign": {"agree": 2, "disagree": 0}, "on_each_pair's_order": {"agree": 0, "disagree": 0, "too_close_to_tell": 1}, "mean_difference": -0.075, "mean_absolute_difference_as_percent_of_the_mean_size": 0.2, "mean_absolute_difference_in_changes_between_members_as_percent_of_their_mean_size": null}, "PBEsol against r²SCAN": {"on_each_member's_sign": {"agree": 2, "disagree": 0}, "on_each_pair's_order": {"agree": 0, "disagree": 0, "too_close_to_tell": 1}, "mean_difference": -0.085, "mean_absolute_difference_as_percent_of_the_mean_size": 0.3, "mean_absolute_difference_in_changes_between_members_as_percent_of_their_mean_size": null}}}, {"quantity": "Cl 2p3/2 binding energy from the Fermi level, in eV", "methods_and_checks": ["Plane-wave PAW DFT in VASP 6.6.1, as the difference of total energies with and without a core hole, corrected on a surface for the hole's periodic images. Each functional takes the same structure, which r²SCAN+rVV10 in our DFT code relaxed, mostly from a learned potential's proposal. Each element's binding energies are tied to one measured line, so the functionals' agreement on their size shows little, and it's their changes between members that test them. The runs have a frozen core, and on our test molecules r²SCAN's 2p shifts of Al, Si, P and S were on average 6 to 7% larger than all-electron PySCF's, by up to 0.6 eV, and some metals' were off by as large a share or more. A small shift whose initial- and final-state parts nearly cancel can be off by a larger one. A member with unlike atoms of an element gives the sort that its note names. Unless the quantity names an element, that atom can be of another element from one member to the next, as the one that binds comes first. Outside metals each face has its own zero, its vacuum level, so a change of binding energy between faces includes that of their potentials, and spectra wouldn't show it as it stands. Members can differ in their site and coverage, and their own records have the known errors."], "members": [{"member": "0", "note": "2p3/2 of Cl, bonded to 3 Rh of the surface; its sort is unchecked against measurements", "r²SCAN": 198.54, "RPBE": 198.61, "PBEsol": 198.68}, {"member": "1", "note": "2p3/2 of Cl, bonded to 3 Rh of the surface; its own record has a doubt; its sort is unchecked against measurements", "r²SCAN": 198.53, "RPBE": 198.61, "PBEsol": 198.67}], "agreement": {"margin": 0.1, "all methods": {"on_each_member's_sign": {"agree": 2, "disagree": 0}, "on_each_pair's_order": {"agree": 0, "disagree": 0, "too_close_to_tell": 1}}, "RPBE against r²SCAN": {"on_each_member's_sign": {"agree": 2, "disagree": 0}, "on_each_pair's_order": {"agree": 0, "disagree": 0, "too_close_to_tell": 1}, "mean_difference": 0.075, "mean_absolute_difference_as_percent_of_the_mean_size": 0.0, "mean_absolute_difference_in_changes_between_members_as_percent_of_their_mean_size": null}, "PBEsol against r²SCAN": {"on_each_member's_sign": {"agree": 2, "disagree": 0}, "on_each_pair's_order": {"agree": 0, "disagree": 0, "too_close_to_tell": 1}, "mean_difference": 0.14, "mean_absolute_difference_as_percent_of_the_mean_size": 0.1, "mean_absolute_difference_in_changes_between_members_as_percent_of_their_mean_size": null}}}, {"quantity": "shift from the substrate's own line, of a surface atom that the species has changed, in eV", "methods_and_checks": ["Plane-wave PAW DFT in VASP 6.6.1, as the difference of total energies with and without a core hole, corrected on a surface for the hole's periodic images. Each functional takes the same structure, which r²SCAN+rVV10 in our DFT code relaxed, mostly from a learned potential's proposal. Each element's binding energies are tied to one measured line, so the functionals' agreement on their size shows little, and it's their changes between members that test them. The runs have a frozen core, and on our test molecules r²SCAN's 2p shifts of Al, Si, P and S were on average 6 to 7% larger than all-electron PySCF's, by up to 0.6 eV, and some metals' were off by as large a share or more. A small shift whose initial- and final-state parts nearly cancel can be off by a larger one. A member with unlike atoms of an element gives the sort that its note names. Unless the quantity names an element, that atom can be of another element from one member to the next, as the one that binds comes first. Outside metals each face has its own zero, its vacuum level, so a change of binding energy between faces includes that of their potentials, and spectra wouldn't show it as it stands. Members can differ in their site and coverage, and their own records have the known errors."], "members": [{"member": "0", "note": "3d5/2 of surface Rh bonded to 9 Rh, and to W of the species; its sort is unchecked against measurements", "r²SCAN": 0.38, "RPBE": 0.32, "PBEsol": 0.28}, {"member": "1", "note": "3d5/2 of surface Rh bonded to 9 Rh, and to W of the species; its own record has a doubt; its sort is unchecked against measurements", "r²SCAN": 0.03, "RPBE": -0.01, "PBEsol": -0.04}], "agreement": {"margin": 0.1, "all methods": {"on_each_member's_sign": {"agree": 1, "disagree": 0, "too_close_to_tell": 1}, "on_each_pair's_order": {"agree": 1, "disagree": 0}}, "RPBE against r²SCAN": {"on_each_member's_sign": {"agree": 1, "disagree": 0, "too_close_to_tell": 1}, "on_each_pair's_order": {"agree": 1, "disagree": 0}, "mean_difference": -0.05, "mean_absolute_difference_as_percent_of_the_mean_size": 24.4, "mean_absolute_difference_in_changes_between_members_as_percent_of_their_mean_size": 5.7}, "PBEsol against r²SCAN": {"on_each_member's_sign": {"agree": 1, "disagree": 0, "too_close_to_tell": 1}, "on_each_pair's_order": {"agree": 1, "disagree": 0}, "mean_difference": -0.085, "mean_absolute_difference_as_percent_of_the_mean_size": 41.5, "mean_absolute_difference_in_changes_between_members_as_percent_of_their_mean_size": 8.6}}}]}